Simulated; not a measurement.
{"formula": "Ba2Rh12Si7", "space_group": "P-6", "property": "relaxed structure and formation energy", "method": {"name": "r²SCAN", "program": "dft", "known_error": "On alloys and other crystals with few anions or none in our tests, it missed measured formation enthalpies by 0.05 eV per atom and volumes by 1.5% on average. Its competing phases and elements may have used any of our builds. Put on one zero, their energies agreed within 0.13 meV per atom in nine of ten, but about one magnetic run in fifty ended in another state."}, "notes": ["A learned potential took the relaxation's first steps, and DFT finished it. No distortion of lower symmetry was looked for, except any that an order of spins or orbitals brings, so the crystal may be unstable against one.", "The hull is built from a list of measured and predicted phases of these elements, in the same method. Most of those were relaxed by a learned potential and then loosely by DFT, which in a few left the potential's cell as it was.", "In our tests the cohesive energies of 22 transition metals missed by 0.4 eV per atom on average, and a compound carries its elements' errors in proportion.", "The states at the Fermi level are averaged over about 0.1 eV.", "A label such as Ba1 counts that element's sites, in the structure's order.", "The formation energy is relative to bcc Ba, fcc Rh and diamond Si.", "Our list of phases has no other structure of this formula, so none was compared."], "structure": {"cell": {"a": 9.86, "c": 3.878}, "sites": [["Ba", "1a", 0, 0, 0], ["Ba", "1d", "1/3", "2/3", 0.5], ["Rh", "3j", 0.1055, 0.3984, 0], ["Rh", "3j", 0.3968, 0.2079, 0], ["Rh", "3k", 0.05, 0.7687, 0.5], ["Rh", "3k", 0.5468, 0.1085, 0.5], ["Si", "1e", "2/3", "1/3", 0], ["Si", "3j", 0.0539, 0.6222, 0], ["Si", "3k", 0.2824, 0.0379, 0.5]], "relaxed_in": "r²SCAN", "before_relaxation": {"source": "a calculated one from the Alexandria database", "space_group": "P-6", "cell": {"a": 9.932, "c": 3.908}, "sites": [["Ba", "1a", 0, 0, 0], ["Ba", "1d", "1/3", "2/3", 0.5], ["Rh", "3j", 0.1051, 0.3977, 0], ["Rh", "3j", 0.3966, 0.2084, 0], ["Rh", "3k", 0.0498, 0.7688, 0.5], ["Rh", "3k", 0.5469, 0.1091, 0.5], ["Si", "1e", "2/3", "1/3", 0], ["Si", "3j", 0.055, 0.6215, 0], ["Si", "3k", 0.2812, 0.0389, 0.5]]}}, "values": {"formation_energy_eV_per_atom": -0.79, "energy_above_hull_meV_per_atom": 38, "cohesive_energy_eV_per_atom": 5.65, "band_gap_eV": 0.0, "states_at_fermi_level_per_eV_per_atom": 0.51, "unenhanced_sommerfeld_coefficient_mJ_per_K2_per_mol_of_atoms": 1.21, "density_g_per_cm3": 8.68, "volume_Å3_per_atom": 15.55, "magnetic_order": "none", "dimensions_of_bonding": 3, "is_polar": false, "nearest_neighbours_Å": {"Rh–Si": 2.31, "Ba–Rh": 3.14}, "neighbours": {"Ba1": "12 Rh (6 at 3.21, 3 at 3.39 and 3 at 3.53 Å), 6 Si at 3.26 Å and 2 Ba at 3.88 Å", "Ba2": "9 Rh (6 at 3.14 and 3 at 3.41 Å) and 6 Si at 3.21 Å", "Rh1": "4 Si (2 at 2.43, 1 at 2.50 and 1 at 2.54 Å), 5 Rh (1 at 2.73, 2 at 2.84 and 2 at 3.03 Å) and 3 Ba (2 at 3.14 and 1 at 3.53 Å)", "Rh2": "4 Si (2 at 2.31 and 2 at 2.44 Å), 7 Rh at 2.73 to 2.89 Å and 1 Ba at 3.39 Å", "Rh3": "4 Si (2 at 2.43, 1 at 2.49 and 1 at 2.69 Å), 5 Rh (1 at 2.82, 2 at 2.84 and 2 at 2.85 Å) and 3 Ba (2 at 3.21 and 1 at 3.41 Å)", "Rh4": "5 Si (1 at 2.34, 2 at 2.59 and 2 at 2.73 Å) and 7 Rh at 2.82 to 3.03 Å", "Si1": "9 Rh (3 at 2.31 and 6 at 2.73 Å)", "Si2 and Si3": "7 Rh at 2.31 to 2.69 Å and 2 Ba at 3.21 to 3.26 Å"}, "shortest_distances_of_other_pairs_Å": {"Si–Si": 3.44}, "lowest_mixture_of_other_formulas": [{"formula": "BaRh12Si6", "space_group": "R-3m", "share_of_atoms": 0.452, "formation_energy_eV_per_atom": -0.774, "structure_is_from": "Alexandria"}, {"formula": "BaRh3Si2", "space_group": "Imma", "share_of_atoms": 0.429, "formation_energy_eV_per_atom": -0.876, "structure_is_by_analogy": true}, {"formula": "Rh3Si2", "space_group": "P-3m1", "share_of_atoms": 0.119, "formation_energy_eV_per_atom": -0.858, "structure_is_from": "the Materials Project"}], "energy_above_that_mixture_meV_per_atom": 38}, "notes_on_the_results": {"notes": ["The relaxed crystal is itself among the listed phases, one from Alexandria.", "No lower state came from starting with parallel or opposed spins."]}, "run_times": {"relaxation_and_ground_state": ["The learned potential PET-MAD, first guess at the structure, which DFT may not use (21 atoms): 12 s on 4 vCPUs (Intel Xeon).", "r²SCAN single point, 3 runs (21 atoms): from 18 s (160 k-points, light settings) to 36 s (54 k-points, spin-polarised) on 4 vCPUs (AMD EPYC), summing to 83 s.", "r²SCAN single point, 9 runs: from 10 s (21 atoms, 325 k-points) to 3.4 min (42 atoms, 72 k-points, spin-polarised, light settings) on 16 vCPUs, summing to 8.8 min.", "r²SCAN relaxation (21 atoms, 160 k-points, 6 steps): 22 s on 16 vCPUs (AMD EPYC).", "r²SCAN single point with band energies (21 atoms, 160 k-points, bands at 113 k-points): 33 s on 16 vCPUs (AMD EPYC).", "Together these used 2.7 vCPU-hours."]}}